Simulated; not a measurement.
{"material": "amorphous Ti₅₆Zr₄₄ oxide", "nominal_atomic_percent": {"O": 66.67, "Ti": 18.67, "Zr": 14.67}, "how_its_cells_were_made": "The learned potential PET-MAD-S 1.6 cooled 6 melts of about 102 atoms (starting temperature 3400 to 4200 K) at 76 to 92 K/ps, with its pressure corrected to DFT's, to 45% of their starting temperature, and then to 300 K in a few ps. VASP, in r²SCAN+rVV10 without spin, then relaxed each glass's atoms and volume at 0 K. Springs kept the hot anions from pairing. So fast a quench leaves more disorder than a real glass has, and the composition may really crystallise or unmix.", "cell": "Number 3 of 6. One cell's values scatter about the glass's.", "atoms_in_the_cell": {"O": 68, "Ti": 19, "Zr": 15}, "structure": {"method": "A learned potential's quench, last relaxed in r²SCAN+rVV10 by our DFT code.", "cubic_cell_side_angstrom": 10.524, "positions_angstrom": {"O": [[5.54, 4.56, 0.24], [7.59, 4.82, 9.3], [6.16, 9.26, 5.11], [5.98, 5.85, 7.61], [7.96, 0.28, 0.55], [8.19, 2.49, 3.84], [6.08, 2.16, 9.88], [5.83, 1.04, 1.93], [3.05, 3.45, 0.33], [0.52, 6.69, 5.41], [2.19, 1.4, 2.53], [7.13, 7.97, 7.15], [0.61, 0.66, 5.15], [7.27, 7.19, 4.35], [5.84, 0.03, 7.76], [10.44, 10.29, 10.07], [5.34, 8.37, 1.82], [1.74, 5.99, 7.7], [9.31, 2.5, 9.36], [3.84, 5.04, 8.77], [3.08, 7.52, 3.45], [2.7, 5.23, 5.27], [0.22, 4.16, 6.18], [0.98, 6.52, 2.77], [9.39, 5.24, 3.46], [2.79, 9.48, 1.01], [3.02, 0.06, 8.82], [3.44, 0.43, 6.3], [8.47, 5.7, 6.71], [0.46, 3.08, 3.52], [8.6, 0.1, 7.9], [6.39, 7.2, 10.25], [8.78, 9.7, 5.68], [9.85, 8.22, 3.75], [3.6, 6.25, 0.73], [1.57, 7.05, 10.05], [0.78, 9.3, 7.63], [6.16, 1.54, 5.56], [9.72, 7.28, 8.02], [7.07, 3.09, 7.46], [0.28, 8.45, 1.18], [4.95, 6.44, 5.31], [1.24, 1.7, 0.27], [7.99, 8.3, 1.99], [4.21, 2.25, 8.27], [2.67, 4.24, 2.9], [7.69, 10.44, 3.36], [6.81, 4.45, 5.0], [3.68, 8.02, 7.52], [7.82, 5.6, 1.48], [0.6, 1.3, 7.88], [5.58, 9.85, 10.42], [0.6, 4.3, 0.79], [4.62, 3.93, 6.4], [10.3, 4.71, 8.71], [2.24, 8.99, 5.47], [9.49, 6.47, 10.5], [1.42, 9.56, 3.2], [5.54, 3.45, 2.86], [8.34, 8.65, 9.69], [9.87, 0.92, 2.49], [1.74, 3.28, 8.5], [3.89, 1.14, 0.3], [9.26, 2.02, 6.13], [3.61, 2.35, 4.71], [5.4, 5.95, 2.87], [4.18, 9.97, 3.4], [8.03, 3.04, 1.39]], "Ti": [[4.51, 2.02, 6.3], [8.96, 0.72, 9.57], [7.69, 1.22, 2.17], [4.49, 10.14, 1.51], [6.94, 6.16, 5.92], [5.06, 0.71, 9.21], [2.41, 1.76, 9.4], [1.76, 3.12, 1.71], [7.09, 8.82, 0.48], [5.39, 6.21, 1.03], [7.49, 2.73, 5.81], [10.51, 5.93, 7.02], [1.3, 8.04, 4.24], [8.19, 8.85, 4.08], [10.21, 0.09, 6.78], [7.04, 9.68, 6.63], [10.5, 3.08, 7.73], [9.95, 1.78, 4.15], [2.7, 9.46, 7.3]], "Zr": [[2.0, 5.07, 9.63], [9.05, 4.33, 0.01], [0.86, 0.0, 1.47], [5.06, 7.96, 3.86], [4.36, 4.44, 4.28], [3.7, 6.02, 6.99], [2.28, 7.57, 1.47], [10.49, 8.25, 9.6], [7.77, 6.76, 8.7], [7.53, 4.38, 3.0], [9.46, 6.86, 2.08], [2.66, 0.41, 4.34], [5.0, 2.76, 1.04], [5.7, 4.0, 8.63], [0.96, 4.94, 4.22]]}}, "density": {"method": "The volume that VASP's r²SCAN+rVV10 gave after the learned potential's quench.", "known_error": "It was 4% from the measured density (root mean square) in 45 oxide glasses and dense films.", "g_per_cm3": 4.8}, "thermal_conductivity": {"method": "Calculated by the harmonic theory of Allen and Feldman, in r²SCAN+rVV10 without spin, by our plane-wave PAW DFT code. That relaxed the cell's atoms again at its volume, to 0.003 eV/Å, and found its force constants by perturbation theory, at 500 eV and Γ. They were interpolated to 4×4×4 wavevectors, with the long-ranged forces of the Born charges. A mode's diffusivity sums its couplings to the others by the heat flux, and we gave that sum's delta function a Gaussian's standard deviation of 1.2 meV, which is four spacings of the lower half of the modes. The modes have Bose–Einstein statistics, and the structure is frozen at every temperature. Anharmonicity, the long free paths of sound waves, any electrons' heat and a film's interfaces are left out.", "known_error": "It usually reads low, and it failed its check on films. For about 55 bulk oxide glasses at room temperature, it gave a median 0.8 of the measured value, and 0.65 to 1.1 for eight in ten. About a quarter of those were measured as diffusivities, which we multiplied by our own heat capacities. For 19 oxide and nitride films the median was 0.8 too, but that range was 0.5 to 1.6, and it predicted the changes between one laboratory's films no better than assuming none. In–Zn and In–Ga–Zn oxides read 0.45 to 0.75, and no oxide of Hf or Zr could be checked. Other temperatures are nearly unchecked, and the cold values can be much lower still, as Si₃N₄'s was at 100 K.", "at_300_k_w_per_m_k": 1.17, "along_x_y_and_z_at_300_k_w_per_m_k": [1.09, 1.22, 1.2], "by_temperature_w_per_m_k": {"100 K": 0.521, "150 K": 0.772, "200 K": 0.953, "250 K": 1.08, "300 K": 1.17, "400 K": 1.28, "500 K": 1.34, "600 K": 1.38}}, "dielectric_response": {"method": "Perturbation theory in r²SCAN+rVV10 by our DFT code, on a shifted 2×2×2 mesh, with the ions' part from the harmonic modes at Γ. One soft mode can dominate that part in a cell.", "known_error": "These weren't themselves checked against measurements. In 356 oxide cells both constants were a median 2% above those of a method in VASP, whose static constant erred by about 25% against measured oxides. That one was 1.6 to 1.8 times too high for five of nine films with much La or Zr, and only 0.4 to 0.6 of the four highest measured constants, those of Nb₂O₅, SrTa₂O₆, LaLuO₃ and a bismuth borate.", "electronic_dielectric_constant": 5.39, "static_dielectric_constant": 27.7, "mean_born_charges_e": {"O": -2.66, "Ti": 5.2, "Zr": 5.46}}, "run_times": ["r²SCAN+rVV10 relaxation, perturbation theory with a field and Allen–Feldman sums in our DFT code (102 atoms): 513 s on 16 vCPUs (AMD EPYC)."]}